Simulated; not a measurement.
{"formula": "AgGaSeS", "space_group": "Cc", "property": "second-order optical susceptibility", "method": {"name": "r²SCAN perturbation theory to third order, for the electrons at low frequency with the ions held", "program": "The DFT code, with our own scripts for the figures over directions", "known_error": "In our tests on CdTe, ZnGeP₂, GaAs and ZnO, whose gaps in r²SCAN are under 1.5 eV, the largest entries were 1.2, 1.2, 1.35 and 3.2 times those measured with infrared light (ZnO's by Zu et al., arXiv:2304.14532), and a smaller entry was far rougher."}, "notes": ["The response has local fields but no excitons, and keeps r²SCAN's own gap, which is about 1.2 eV on its k-mesh, though a mesh can miss the band edges.", "d is half of χ⁽²⁾, in Voigt's notation with x along a, y along b and z normal to both. Symmetry, and Kleinman's at low frequency, gives the entries that aren't listed, and all change sign in the inverted crystal.", "A powder's d is Kurtz and Perry's root mean square over orientations, which ignores phase matching. The largest d is a size, without its sign.", "The remaining notes are on the crystal's structure and ground state.", "r²SCAN puts Cu's and Ag's filled d levels too high, so such a compound's gap is typically 0.6 to 1.1 eV too narrow, and can close."], "structure": {"cell": {"a": 8.315, "b": 8.338, "c": 6.71, "beta": 127.41}, "sites": [["Ag", "4a", 0, 0.1449, 0], ["Ga", "4a", 0.0147, 0.3787, 0.5024], ["Se", "4a", 0.1504, 0.1361, 0.746], ["S", "4a", 0.1206, 0.3995, 0.2571]], "relaxed_in": "r²SCAN", "starting_structure": "a calculated one from the Materials Project"}, "values": {"powder_d_pm_per_V": 23.1, "largest_d_with_pump_and_harmonic_polarised_alike_pm_per_V": 38.6, "light_polarised_for_that_d": "at θ = 50° from z and φ = 0° from x", "d_pm_per_V": {"d31": -27.6, "d32": 25.1, "d13": -8.72, "d12": -2.81, "d11": 2.6, "d33": -0.66}, "refractive_indices_for_light_polarised": {"at θ = 27° from z and φ = 180° from x": 2.586, "along b": 2.648, "at θ = 63° from z and φ = 0° from x": 2.667}, "miller_ratio_pm_per_V": 0.11}, "ground_state": {"method": "r²SCAN", "program": "dft", "energy_above_hull_meV_per_atom": 3, "magnetic_order": "none"}, "notes_on_the_results": {"notes": ["Miller's ratio is the powder's d over the cube of the mean linear susceptibility. The run bounds its own numerical error at 0.01 pm/V in an entry of d."]}, "run_times": {"this_property": ["r²SCAN DFPT Raman tensors and χ⁽²⁾ with their ground state (8 atoms, 4×4×4 k-mesh, 648-point k-mesh for the density and further k-points of its own for the field's response): 14 min on 16 vCPUs (AMD EPYC)."]}}